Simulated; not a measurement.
{"material": "amorphous Zr₀.₉Sc₀.₁O₁.₁₉N₀.₅₁ on GaN", "family": "amorphous insulators on GaN and silicon carbide", "design": {"channel": "GaN", "host": "Zr", "guest": "Sc", "share": 0.1, "nitrogen": 0.3}, "what": "one periodic stack of partly crystallised Zr₀.₉Sc₀.₁O₁.₁₉N₀.₅₁ and GaN(0001), with two interfaces", "formula": "Ga120Sc4Zr36H18N142O54", "method": "Quenched from the melt with the learned potential PET-MAD, and partly relaxed in r²SCAN with the channel's inner planes held. The barriers use this stack's line-up, HSE06 edges for the channel, and dielectric-dependent PBE0 edges for the vibrating glass. The channel is two mirrored halves, whose backs are capped with hydrogen and face each other across a gap.", "check_against_measurements": {"summary": "Barriers for holes were compared with 18 photoemission values from three groups, mostly of simple oxides on GaN. A change of insulator within one group's values was 0.63 eV off, against 1.03 eV for predicting no change, but among the metal oxides alone it was hardly better than predicting no change. Barriers for electrons failed the same check (1.6 eV off, no better than no change), and oxynitrides, the interface's own dipole and the other properties are unchecked.", "properties": {"barrier for holes": {"bar": "missed, with an error in a change of 0.63 eV, where 0.5 was allowed and predicting no change gives 1.03", "least_change_taken_as_resolved": "0.65 eV"}}, "failed": {"barrier for electrons": "an error in a change of 1.63 eV, against a bar of 0.50 and 1.60 for predicting no change"}}, "known_limit": "Against 12 measured cases on GaN and SiC, ten of this method's conduction edges were within about 0.8 eV, as often high as low. MgO's was about 3 eV too low, and that of an oxide of Al and Ti 1.5 eV too high. So a change in the barrier for electrons between insulators was no better than predicting none.", "caveats": ["By our own rule, a cell is partly crystallised if its cations' strongest Bragg peak is over half a perfect crystal's. Glassy ones have 0.15 to 0.4 of it, and some lie between.", "The hybrid's gaps of these glasses can miss those of real films by about 2 eV either way. Silica's is 9.9 eV against a measured 8.9 (Afanas'ev and Stesmans, 2000), and MgO's barriers on GaN are 2.3 eV for holes and 0.1 for electrons, against a measured 1.2 and 2.8 (Supardan and colleagues, 2019)."], "against_photoemission": "This very pair wasn't compared. In the check's ZrO₂ on GaN, the insulator's conduction edge over the channel's valence edge is 0.32 eV below one group's measured value, and the barrier for holes is 0.75 eV above one group's measured value. Nitrogen moves the valence edge, and this design may miss by another amount.", "quench_ps": 13.8, "partly_crystallised": true, "strongest_bragg_peak_of_the_cations": 0.637, "barriers_ev": {"electrons": 0.198, "holes": 0.525}, "r2scan_gap_at_one_k_point_ev": 2.17, "largest_force_left_ev_angstrom": 0.106, "structure_from_learned_potential": {"lattice_angstrom": [[9.567, 5.524, 0.0], [-9.567, 5.524, 0.0], [0.0, 0.0, 44.558]], "sites_fractional": [["Ga", 0.0021, 0.5031, 0.6299], ["Ga", 0.1744, 0.8405, 0.6291], ["Ga", 0.0009, 0.0048, 0.6284], ["Ga", 0.173, 0.3413, 0.6282], ["Ga", 0.3364, 0.6736, 0.6273], ["Ga", 0.3342, 0.1713, 0.6309], ["Ga", 0.5035, 0.5036, 0.6285], ["Ga", 0.6684, 0.8359, 0.6286], ["Ga", 0.5046, 0.0058, 0.6295], ["Ga", 0.6659, 0.3343, 0.6297], ["Ga", 0.8403, 0.6736, 0.6301], ["Ga", 0.8339, 0.1704, 0.6296], ["N", 0.1672, 0.6695, 0.615], ["N", 0.3383, 0.0069, 0.6155], ["N", 0.1684, 0.1718, 0.6153], ["N", 0.3389, 0.5075, 0.6144], ["N", 0.5037, 0.8394, 0.6148], ["N", 0.5009, 0.3357, 0.6151], ["N", 0.6718, 0.6689, 0.6153], ["N", 0.8345, 0.0044, 0.6149], ["N", 0.6681, 0.1708, 0.6147], ["N", 0.8344, 0.5026, 0.6167], ["N", 0.0063, 0.8393, 0.6151], ["N", 0.0034, 0.3383, 0.6152], ["Ga", 0.1663, 0.6668, 0.5711], ["Ga", 0.3343, 0.0013, 0.5716], ["Ga", 0.1672, 0.1672, 0.5714], ["Ga", 0.3341, 0.5007, 0.5708], ["Ga", 0.5009, 0.8347, 0.571], ["Ga", 0.4999, 0.3331, 0.5715], ["Ga", 0.6675, 0.6667, 0.5714], ["Ga", 0.8336, 0.0009, 0.5712], ["Ga", 0.6667, 0.1671, 0.5713], ["Ga", 0.8332, 0.5001, 0.5719], ["Ga", 0.0009, 0.834, 0.5713], ["Ga", 0.0002, 0.3339, 0.5714], ["N", 0.0, 0.5, 0.557], ["N", 0.1667, 0.8333, 0.557], ["N", 0.0, 0.0, 0.557], ["N", 0.1667, 0.3333, 0.557], ["N", 0.3333, 0.6667, 0.557], ["N", 0.3333, 0.1667, 0.557], ["N", 0.5, 0.5, 0.557], ["N", 0.6667, 0.8333, 0.557], ["N", 0.5, 0.0, 0.557], ["N", 0.6667, 0.3333, 0.557], ["N", 0.8333, 0.6667, 0.557], ["N", 0.8333, 0.1667, 0.557], ["Ga", 0.0, 0.5, 0.5131], ["Ga", 0.1667, 0.8333, 0.5131], ["Ga", 0.0, 0.0, 0.5131], ["Ga", 0.1667, 0.3333, 0.5131], ["Ga", 0.3333, 0.6667, 0.5131], ["Ga", 0.3333, 0.1667, 0.5131], ["Ga", 0.5, 0.5, 0.5131], ["Ga", 0.6667, 0.8333, 0.5131], ["Ga", 0.5, 0.0, 0.5131], ["Ga", 0.6667, 0.3333, 0.5131], ["Ga", 0.8333, 0.6667, 0.5131], ["Ga", 0.8333, 0.1667, 0.5131], ["N", 0.1667, 0.6667, 0.4987], ["N", 0.3333, 1.0, 0.4987], ["N", 0.1667, 0.1667, 0.4987], ["N", 0.3333, 0.5, 0.4987], ["N", 0.5, 0.8333, 0.4987], ["N", 0.5, 0.3333, 0.4987], ["N", 0.6667, 0.6667, 0.4987], ["N", 0.8333, 1.0, 0.4987], ["N", 0.6667, 0.1667, 0.4987], ["N", 0.8333, 0.5, 0.4987], ["N", 0.0, 0.8333, 0.4987], ["N", 1.0, 0.3333, 0.4987], ["Ga", 0.1667, 0.6667, 0.4548], ["Ga", 0.3333, 1.0, 0.4548], ["Ga", 0.1667, 0.1667, 0.4548], ["Ga", 0.3333, 0.5, 0.4548], ["Ga", 0.5, 0.8333, 0.4548], ["Ga", 0.5, 0.3333, 0.4548], ["Ga", 0.6667, 0.6667, 0.4548], ["Ga", 0.8333, 1.0, 0.4548], ["Ga", 0.6667, 0.1667, 0.4548], ["Ga", 0.8333, 0.5, 0.4548], ["Ga", 0.0, 0.8333, 0.4548], ["Ga", 1.0, 0.3333, 0.4548], ["N", 0.0, 0.5, 0.4405], ["N", 0.1667, 0.8333, 0.4405], ["N", 0.0, 0.0, 0.4405], ["N", 0.1667, 0.3333, 0.4405], ["N", 0.3333, 0.6667, 0.4405], ["N", 0.3333, 0.1667, 0.4405], ["N", 0.5, 0.5, 0.4405], ["N", 0.6667, 0.8333, 0.4405], ["N", 0.5, 0.0, 0.4405], ["N", 0.6667, 0.3333, 0.4405], ["N", 0.8333, 0.6667, 0.4405], ["N", 0.8333, 0.1667, 0.4405], ["Ga", 0.0, 0.5, 0.3965], ["Ga", 0.1667, 0.8333, 0.3965], ["Ga", 0.0, 0.0, 0.3965], ["Ga", 0.1667, 0.3333, 0.3965], ["Ga", 0.3333, 0.6667, 0.3965], ["Ga", 0.3333, 0.1667, 0.3965], ["Ga", 0.5, 0.5, 0.3965], ["Ga", 0.6667, 0.8333, 0.3965], ["Ga", 0.5, 0.0, 0.3965], ["Ga", 0.6667, 0.3333, 0.3965], ["Ga", 0.8333, 0.6667, 0.3965], ["Ga", 0.8333, 0.1667, 0.3965], ["N", 0.1667, 0.6667, 0.3822], ["N", 0.3333, 1.0, 0.3822], ["N", 0.1667, 0.1667, 0.3822], ["N", 0.3333, 0.5, 0.3822], ["N", 0.5, 0.8333, 0.3822], ["N", 0.5, 0.3333, 0.3822], ["N", 0.6667, 0.6667, 0.3822], ["N", 0.8333, 1.0, 0.3822], ["N", 0.6667, 0.1667, 0.3822], ["N", 0.8333, 0.5, 0.3822], ["N", 0.0, 0.8333, 0.3822], ["N", 1.0, 0.3333, 0.3822], ["H", 0.3333, 1.0, 0.3593], ["H", 0.1667, 0.1667, 0.3593], ["H", 0.3333, 0.5, 0.3593], ["H", 0.5, 0.8333, 0.3593], ["H", 0.6667, 0.6667, 0.3593], ["H", 0.6667, 0.1667, 0.3593], ["H", 0.8333, 0.5, 0.3593], ["H", 0.0, 0.8333, 0.3593], ["H", 1.0, 0.3333, 0.3593], ["Ga", 0.0034, 0.499, 0.004], ["Ga", 0.1628, 0.8294, 0.0001], ["Ga", 0.9985, 0.9991, 0.0002], ["Ga", 0.1685, 0.3306, 0.0009], ["Ga", 0.3328, 0.6678, 0.9988], ["Ga", 0.334, 0.1662, 0.9995], ["Ga", 0.4999, 0.4985, 0.9996], ["Ga", 0.6664, 0.8339, 0.9973], ["Ga", 0.5002, 0.9985, 0.0003], ["Ga", 0.6694, 0.3337, 0.9996], ["Ga", 0.8328, 0.6668, 0.9993], ["Ga", 0.8341, 0.1669, 0.9991], ["N", 0.1687, 0.668, 0.0155], ["N", 0.3314, 0.998, 0.0133], ["N", 0.1666, 0.1634, 0.0145], ["N", 0.3333, 0.4996, 0.0138], ["N", 0.5017, 0.833, 0.0144], ["N", 0.4999, 0.3326, 0.0142], ["N", 0.6665, 0.6665, 0.0133], ["N", 0.8325, 0.9993, 0.0138], ["N", 0.6671, 0.1662, 0.0141], ["N", 0.8352, 0.5018, 0.0145], ["N", 0.999, 0.8332, 0.0142], ["N", 0.0011, 0.3302, 0.0152], ["Ga", 0.1681, 0.6677, 0.0588], ["Ga", 0.3333, 0.9998, 0.0578], ["Ga", 0.1667, 0.1659, 0.0583], ["Ga", 0.3337, 0.5004, 0.0579], ["Ga", 0.5008, 0.8332, 0.0578], ["Ga", 0.5, 0.3334, 0.058], ["Ga", 0.6667, 0.6672, 0.0575], ["Ga", 0.8327, 0.9995, 0.0577], ["Ga", 0.6669, 0.1666, 0.0579], ["Ga", 0.8329, 0.5005, 0.0584], ["Ga", 0.9999, 0.8332, 0.0581], ["Ga", 0.9999, 0.332, 0.0588], ["N", 0.0, 0.5, 0.0727], ["N", 0.1667, 0.8333, 0.0727], ["N", 0.0, 0.0, 0.0727], ["N", 0.1667, 0.3333, 0.0727], ["N", 0.3333, 0.6667, 0.0727], ["N", 0.3333, 0.1667, 0.0727], ["N", 0.5, 0.5, 0.0727], ["N", 0.6667, 0.8333, 0.0727], ["N", 0.5, 0.0, 0.0727], ["N", 0.6667, 0.3333, 0.0727], ["N", 0.8333, 0.6667, 0.0727], ["N", 0.8333, 0.1667, 0.0727], ["Ga", 0.0, 0.5, 0.1166], ["Ga", 0.1667, 0.8333, 0.1166], ["Ga", 0.0, 0.0, 0.1166], ["Ga", 0.1667, 0.3333, 0.1166], ["Ga", 0.3333, 0.6667, 0.1166], ["Ga", 0.3333, 0.1667, 0.1166], ["Ga", 0.5, 0.5, 0.1166], ["Ga", 0.6667, 0.8333, 0.1166], ["Ga", 0.5, 0.0, 0.1166], ["Ga", 0.6667, 0.3333, 0.1166], ["Ga", 0.8333, 0.6667, 0.1166], ["Ga", 0.8333, 0.1667, 0.1166], ["N", 0.1667, 0.6667, 0.1309], ["N", 0.3333, 1.0, 0.1309], ["N", 0.1667, 0.1667, 0.1309], ["N", 0.3333, 0.5, 0.1309], ["N", 0.5, 0.8333, 0.1309], ["N", 0.5, 0.3333, 0.1309], ["N", 0.6667, 0.6667, 0.1309], ["N", 0.8333, 1.0, 0.1309], ["N", 0.6667, 0.1667, 0.1309], ["N", 0.8333, 0.5, 0.1309], ["N", 0.0, 0.8333, 0.1309], ["N", 1.0, 0.3333, 0.1309], ["Ga", 0.1667, 0.6667, 0.1749], ["Ga", 0.3333, 1.0, 0.1749], ["Ga", 0.1667, 0.1667, 0.1749], ["Ga", 0.3333, 0.5, 0.1749], ["Ga", 0.5, 0.8333, 0.1749], ["Ga", 0.5, 0.3333, 0.1749], ["Ga", 0.6667, 0.6667, 0.1749], ["Ga", 0.8333, 1.0, 0.1749], ["Ga", 0.6667, 0.1667, 0.1749], ["Ga", 0.8333, 0.5, 0.1749], ["Ga", 0.0, 0.8333, 0.1749], ["Ga", 1.0, 0.3333, 0.1749], ["N", 0.0, 0.5, 0.1892], ["N", 0.1667, 0.8333, 0.1892], ["N", 0.0, 0.0, 0.1892], ["N", 0.1667, 0.3333, 0.1892], ["N", 0.3333, 0.6667, 0.1892], ["N", 0.3333, 0.1667, 0.1892], ["N", 0.5, 0.5, 0.1892], ["N", 0.6667, 0.8333, 0.1892], ["N", 0.5, 0.0, 0.1892], ["N", 0.6667, 0.3333, 0.1892], ["N", 0.8333, 0.6667, 0.1892], ["N", 0.8333, 0.1667, 0.1892], ["Ga", 0.0, 0.5, 0.2332], ["Ga", 0.1667, 0.8333, 0.2332], ["Ga", 0.0, 0.0, 0.2332], ["Ga", 0.1667, 0.3333, 0.2332], ["Ga", 0.3333, 0.6667, 0.2332], ["Ga", 0.3333, 0.1667, 0.2332], ["Ga", 0.5, 0.5, 0.2332], ["Ga", 0.6667, 0.8333, 0.2332], ["Ga", 0.5, 0.0, 0.2332], ["Ga", 0.6667, 0.3333, 0.2332], ["Ga", 0.8333, 0.6667, 0.2332], ["Ga", 0.8333, 0.1667, 0.2332], ["N", 0.1667, 0.6667, 0.2475], ["N", 0.3333, 1.0, 0.2475], ["N", 0.1667, 0.1667, 0.2475], ["N", 0.3333, 0.5, 0.2475], ["N", 0.5, 0.8333, 0.2475], ["N", 0.5, 0.3333, 0.2475], ["N", 0.6667, 0.6667, 0.2475], ["N", 0.8333, 1.0, 0.2475], ["N", 0.6667, 0.1667, 0.2475], ["N", 0.8333, 0.5, 0.2475], ["N", 0.0, 0.8333, 0.2475], ["N", 1.0, 0.3333, 0.2475], ["H", 0.3333, 1.0, 0.2704], ["H", 0.1667, 0.1667, 0.2704], ["H", 0.3333, 0.5, 0.2704], ["H", 0.5, 0.8333, 0.2704], ["H", 0.6667, 0.6667, 0.2704], ["H", 0.6667, 0.1667, 0.2704], ["H", 0.8333, 0.5, 0.2704], ["H", 0.0, 0.8333, 0.2704], ["H", 1.0, 0.3333, 0.2704], ["Zr", 0.2907, 0.8762, 0.8107], ["O", 0.1606, 0.7217, 0.8459], ["O", 0.4988, 0.4973, 0.9566], ["O", 0.3527, 0.6926, 0.6693], ["Zr", 0.0785, 0.3493, 0.8159], ["Zr", 0.1683, 0.5999, 0.7583], ["N", 0.6733, 0.8375, 0.9542], ["O", 0.436, 0.3312, 0.8487], ["Zr", 0.0309, 0.8048, 0.7623], ["N", 0.3219, 0.1783, 0.6732], ["O", 0.7595, 0.4617, 0.8438], ["N", 0.2346, 0.9708, 0.7778], ["O", 0.0866, 0.2067, 0.7799], ["O", 0.7457, 0.674, 0.7247], ["Sc", 0.7952, 0.7883, 0.8137], ["O", 0.5818, 0.1631, 0.8476], ["O", 0.0651, 0.1933, 0.7176], ["O", 0.7476, 0.076, 0.7811], ["O", 0.2014, 0.8363, 0.6707], ["Zr", 0.9867, 0.6274, 0.936], ["O", 0.9166, 0.7049, 0.9013], ["O", 0.6658, 0.6972, 0.9015], ["N", 0.2115, 0.7703, 0.7281], ["N", 0.2414, 0.4816, 0.7829], ["Zr", 0.1093, 0.8539, 0.8778], ["N", 0.8794, 0.2538, 0.8462], ["N", 0.4743, 0.737, 0.7275], ["Zr", 0.8219, 0.839, 0.696], ["O", 0.6021, 0.2875, 0.7292], ["Zr", 0.9087, 0.1322, 0.751], ["Zr", 0.9508, 0.0959, 0.8721], ["O", 0.3079, 0.9727, 0.8983], ["O", 0.4471, 0.7827, 0.8439], ["N", 0.2502, 0.0076, 0.8416], ["N", 0.9626, 0.4343, 0.79], ["N", 0.4928, 0.5042, 0.7874], ["Zr", 0.0389, 0.6926, 0.6956], ["O", 0.6291, 0.3022, 0.7864], ["O", 0.6282, 0.6469, 0.842], ["O", 0.8557, 0.6847, 0.9571], ["O", 0.9572, 0.5847, 0.7372], ["N", 0.2423, 0.5002, 0.8431], ["Zr", 0.1629, 0.1491, 0.9312], ["Zr", 0.3803, 0.8438, 0.7009], ["Sc", 0.3272, 0.8427, 0.9356], ["O", 0.1747, 0.4885, 0.7217], ["O", 0.3411, 0.2451, 0.9013], ["Sc", 0.7382, 0.5967, 0.8755], ["N", 0.4303, 0.4564, 0.7273], ["O", 0.1616, 0.705, 0.9044], ["O", 0.1529, 0.3045, 0.959], ["O", 0.1119, 0.7118, 0.7899], ["O", 0.0026, 0.9953, 0.9576], ["O", 0.3627, 0.7523, 0.7844], ["Zr", 0.1566, 0.0851, 0.7012], ["O", 0.6432, 0.406, 0.8962], ["Zr", 0.0046, 0.3331, 0.9363], ["Zr", 0.6725, 0.0258, 0.9338], ["Zr", 0.0069, 0.335, 0.6937], ["N", 0.0401, 0.9866, 0.8965], ["Zr", 0.8143, 0.4061, 0.7591], ["O", 0.0193, 0.4966, 0.9621], ["O", 0.3569, 0.543, 0.8966], ["O", 0.0112, 0.5159, 0.673], ["N", 0.8403, 0.1761, 0.9561], ["O", 0.6797, 0.8211, 0.6692], ["O", 0.496, 0.991, 0.9581], ["O", 0.6391, 0.3166, 0.6719], ["N", 0.0896, 0.2626, 0.901], ["Zr", 0.4493, 0.1393, 0.763], ["Zr", 0.5854, 0.6393, 0.7485], ["O", 0.9271, 0.7567, 0.8443], ["Zr", 0.353, 0.5416, 0.6958], ["Zr", 0.555, 0.8981, 0.7627], ["Zr", 0.6285, 0.8212, 0.8718], ["O", 0.6228, 0.7788, 0.7851], ["O", 0.4936, 0.0136, 0.7933], ["Zr", 0.2871, 0.6656, 0.8743], ["O", 0.6343, 0.1491, 0.9035], ["N", 0.7664, 0.954, 0.8392], ["Zr", 0.4124, 0.1401, 0.8713], ["O", 0.9252, 0.4333, 0.907], ["O", 0.3229, 0.1826, 0.7333], ["Zr", 0.5736, 0.4128, 0.8148], ["N", 0.8289, 0.6252, 0.7888], ["O", 0.3335, 0.1805, 0.9576], ["N", 0.778, 0.9746, 0.9007], ["N", 0.8325, 0.1979, 0.6711], ["Zr", 0.1611, 0.0808, 0.8084], ["O", 0.0314, 0.8811, 0.7195], ["O", 0.6685, 0.349, 0.9592], ["Zr", 0.4813, 0.331, 0.6977], ["Zr", 0.4081, 0.6168, 0.8101], ["Zr", 0.2698, 0.3537, 0.8723], ["Zr", 0.6714, 0.1769, 0.6973], ["Zr", 0.8486, 0.8497, 0.9278], ["O", 0.882, 0.7047, 0.6715], ["Zr", 0.9425, 0.5939, 0.8199], ["O", 0.9953, 0.9992, 0.6705], ["O", 0.5162, 0.0102, 0.672], ["O", 0.9738, 0.9244, 0.789], ["Zr", 0.7104, 0.0994, 0.8251], ["O", 0.4721, 0.8142, 0.903], ["O", 0.147, 0.8004, 0.9579], ["Sc", 0.5217, 0.3421, 0.9368], ["O", 0.1872, 0.3784, 0.6696], ["O", 0.4856, 0.4905, 0.6703], ["N", 0.123, 0.2034, 0.8402], ["O", 0.7848, 0.9512, 0.7313], ["Zr", 0.4837, 0.6571, 0.9357], ["N", 0.8546, 0.2706, 0.7306], ["O", 0.5162, 0.019, 0.7315], ["Zr", 0.3076, 0.3531, 0.7639], ["N", 0.3428, 0.6826, 0.9569], ["O", 0.3627, 0.2354, 0.7921], ["Zr", 0.759, 0.3146, 0.8798]]}, "structure_after_r2scan": {"lattice_angstrom": [[9.567, 5.524, 0.0], [-9.567, 5.524, 0.0], [0.0, 0.0, 44.558]], "sites_fractional": [["Ga", 0.0009, 0.5028, 0.63], ["Ga", 0.1727, 0.8391, 0.6295], ["Ga", 0.9994, 0.0042, 0.6286], ["Ga", 0.1714, 0.3406, 0.6286], ["Ga", 0.3354, 0.673, 0.6278], ["Ga", 0.3323, 0.1704, 0.6311], ["Ga", 0.502, 0.5032, 0.6288], ["Ga", 0.6673, 0.8352, 0.6289], ["Ga", 0.5029, 0.0047, 0.63], ["Ga", 0.6644, 0.3339, 0.6299], ["Ga", 0.8384, 0.6729, 0.6303], ["Ga", 0.8323, 0.1696, 0.6301], ["N", 0.1663, 0.669, 0.6151], ["N", 0.3367, 0.0056, 0.6157], ["N", 0.1668, 0.1713, 0.6153], ["N", 0.3374, 0.5069, 0.6146], ["N", 0.5026, 0.8388, 0.6149], ["N", 0.4995, 0.3353, 0.6152], ["N", 0.6705, 0.6684, 0.6153], ["N", 0.8331, 0.0037, 0.6149], ["N", 0.6664, 0.17, 0.6148], ["N", 0.8333, 0.5022, 0.6167], ["N", 0.0052, 0.8388, 0.6153], ["N", 0.002, 0.3378, 0.6153], ["Ga", 0.1662, 0.6668, 0.5713], ["Ga", 0.3341, 0.0011, 0.5718], ["Ga", 0.167, 0.1673, 0.5715], ["Ga", 0.334, 0.5008, 0.571], ["Ga", 0.5008, 0.8347, 0.5712], ["Ga", 0.4998, 0.3331, 0.5716], ["Ga", 0.6674, 0.6667, 0.5715], ["Ga", 0.8334, 0.0009, 0.5714], ["Ga", 0.6665, 0.167, 0.5715], ["Ga", 0.8331, 0.5002, 0.572], ["Ga", 0.0008, 0.834, 0.5715], ["Ga", 0.0001, 0.3338, 0.5716], ["N", 0.0, 0.5, 0.557], ["N", 0.1667, 0.8333, 0.557], ["N", 0.0, 0.0, 0.557], ["N", 0.1667, 0.3333, 0.557], ["N", 0.3333, 0.6667, 0.557], ["N", 0.3333, 0.1667, 0.557], ["N", 0.5, 0.5, 0.557], ["N", 0.6667, 0.8333, 0.557], ["N", 0.5, 0.0, 0.557], ["N", 0.6667, 0.3333, 0.557], ["N", 0.8333, 0.6667, 0.557], ["N", 0.8333, 0.1667, 0.557], ["Ga", 0.0, 0.5, 0.5131], ["Ga", 0.1667, 0.8333, 0.5131], ["Ga", 0.0, 0.0, 0.5131], ["Ga", 0.1667, 0.3333, 0.5131], ["Ga", 0.3333, 0.6667, 0.5131], ["Ga", 0.3333, 0.1667, 0.5131], ["Ga", 0.5, 0.5, 0.5131], ["Ga", 0.6667, 0.8333, 0.5131], ["Ga", 0.5, 0.0, 0.5131], ["Ga", 0.6667, 0.3333, 0.5131], ["Ga", 0.8333, 0.6667, 0.5131], ["Ga", 0.8333, 0.1667, 0.5131], ["N", 0.1667, 0.6667, 0.4987], ["N", 0.3333, 1.0, 0.4987], ["N", 0.1667, 0.1667, 0.4987], ["N", 0.3333, 0.5, 0.4987], ["N", 0.5, 0.8333, 0.4987], ["N", 0.5, 0.3333, 0.4987], ["N", 0.6667, 0.6667, 0.4987], ["N", 0.8333, 1.0, 0.4987], ["N", 0.6667, 0.1667, 0.4987], ["N", 0.8333, 0.5, 0.4987], ["N", 0.0, 0.8333, 0.4987], ["N", 1.0, 0.3333, 0.4987], ["Ga", 0.1667, 0.6667, 0.4548], ["Ga", 0.3333, 1.0, 0.4548], ["Ga", 0.1667, 0.1667, 0.4548], ["Ga", 0.3333, 0.5, 0.4548], ["Ga", 0.5, 0.8333, 0.4548], ["Ga", 0.5, 0.3333, 0.4548], ["Ga", 0.6667, 0.6667, 0.4548], ["Ga", 0.8333, 1.0, 0.4548], ["Ga", 0.6667, 0.1667, 0.4548], ["Ga", 0.8333, 0.5, 0.4548], ["Ga", 0.0, 0.8333, 0.4548], ["Ga", 1.0, 0.3333, 0.4548], ["N", 0.0, 0.5, 0.4405], ["N", 0.1667, 0.8333, 0.4405], ["N", 0.0, 0.0, 0.4405], ["N", 0.1667, 0.3333, 0.4405], ["N", 0.3333, 0.6667, 0.4405], ["N", 0.3333, 0.1667, 0.4405], ["N", 0.5, 0.5, 0.4405], ["N", 0.6667, 0.8333, 0.4405], ["N", 0.5, 0.0, 0.4405], ["N", 0.6667, 0.3333, 0.4405], ["N", 0.8333, 0.6667, 0.4405], ["N", 0.8333, 0.1667, 0.4405], ["Ga", 0.0, 0.5, 0.3965], ["Ga", 0.1667, 0.8333, 0.3965], ["Ga", 0.0, 0.0, 0.3965], ["Ga", 0.1667, 0.3333, 0.3965], ["Ga", 0.3333, 0.6667, 0.3965], ["Ga", 0.3333, 0.1667, 0.3965], ["Ga", 0.5, 0.5, 0.3965], ["Ga", 0.6667, 0.8333, 0.3965], ["Ga", 0.5, 0.0, 0.3965], ["Ga", 0.6667, 0.3333, 0.3965], ["Ga", 0.8333, 0.6667, 0.3965], ["Ga", 0.8333, 0.1667, 0.3965], ["N", 0.1667, 0.6667, 0.3822], ["N", 0.3333, 1.0, 0.3822], ["N", 0.1667, 0.1667, 0.3822], ["N", 0.3333, 0.5, 0.3822], ["N", 0.5, 0.8333, 0.3822], ["N", 0.5, 0.3333, 0.3822], ["N", 0.6667, 0.6667, 0.3822], ["N", 0.8333, 1.0, 0.3822], ["N", 0.6667, 0.1667, 0.3822], ["N", 0.8333, 0.5, 0.3822], ["N", 0.0, 0.8333, 0.3822], ["N", 1.0, 0.3333, 0.3822], ["H", 0.3333, 1.0, 0.3593], ["H", 0.1667, 0.1667, 0.3593], ["H", 0.3333, 0.5, 0.3593], ["H", 0.5, 0.8333, 0.3593], ["H", 0.6667, 0.6667, 0.3593], ["H", 0.6667, 0.1667, 0.3593], ["H", 0.8333, 0.5, 0.3593], ["H", 0.0, 0.8333, 0.3593], ["H", 1.0, 0.3333, 0.3593], ["Ga", 0.0016, 0.4959, 0.0041], ["Ga", 0.161, 0.8261, 0.0001], ["Ga", 0.9962, 0.9954, 0.0003], ["Ga", 0.1663, 0.3275, 0.0008], ["Ga", 0.3314, 0.6653, 0.9989], ["Ga", 0.3314, 0.1629, 0.9997], ["Ga", 0.4978, 0.4948, 0.0001], ["Ga", 0.6644, 0.8295, 0.9978], ["Ga", 0.4985, 0.9956, 0.0004], ["Ga", 0.6666, 0.3304, 1.0], ["Ga", 0.8313, 0.6634, 0.9997], ["Ga", 0.8323, 0.1631, 0.9997], ["N", 0.167, 0.6651, 0.0156], ["N", 0.3297, 0.9949, 0.0134], ["N", 0.1644, 0.1604, 0.0146], ["N", 0.3316, 0.4967, 0.0139], ["N", 0.5001, 0.8304, 0.0146], ["N", 0.4974, 0.3292, 0.0145], ["N", 0.6649, 0.6626, 0.0136], ["N", 0.8308, 0.9955, 0.0142], ["N", 0.6653, 0.1633, 0.0143], ["N", 0.8334, 0.4984, 0.0146], ["N", 0.9977, 0.83, 0.0144], ["N", 0.9997, 0.3274, 0.0154], ["Ga", 0.168, 0.6674, 0.0587], ["Ga", 0.333, 0.9994, 0.0578], ["Ga", 0.1664, 0.1657, 0.0582], ["Ga", 0.3333, 0.5001, 0.0578], ["Ga", 0.5005, 0.8329, 0.0579], ["Ga", 0.4996, 0.333, 0.0581], ["Ga", 0.6665, 0.6667, 0.0577], ["Ga", 0.8325, 0.9991, 0.0578], ["Ga", 0.6666, 0.1662, 0.058], ["Ga", 0.8327, 0.5001, 0.0584], ["Ga", 0.9998, 0.833, 0.0581], ["Ga", 0.9998, 0.3317, 0.0588], ["N", 0.0, 0.5, 0.0727], ["N", 0.1667, 0.8333, 0.0727], ["N", 0.0, 0.0, 0.0727], ["N", 0.1667, 0.3333, 0.0727], ["N", 0.3333, 0.6667, 0.0727], ["N", 0.3333, 0.1667, 0.0727], ["N", 0.5, 0.5, 0.0727], ["N", 0.6667, 0.8333, 0.0727], ["N", 0.5, 0.0, 0.0727], ["N", 0.6667, 0.3333, 0.0727], ["N", 0.8333, 0.6667, 0.0727], ["N", 0.8333, 0.1667, 0.0727], ["Ga", 0.0, 0.5, 0.1166], ["Ga", 0.1667, 0.8333, 0.1166], ["Ga", 0.0, 0.0, 0.1166], ["Ga", 0.1667, 0.3333, 0.1166], ["Ga", 0.3333, 0.6667, 0.1166], ["Ga", 0.3333, 0.1667, 0.1166], ["Ga", 0.5, 0.5, 0.1166], ["Ga", 0.6667, 0.8333, 0.1166], ["Ga", 0.5, 0.0, 0.1166], ["Ga", 0.6667, 0.3333, 0.1166], ["Ga", 0.8333, 0.6667, 0.1166], ["Ga", 0.8333, 0.1667, 0.1166], ["N", 0.1667, 0.6667, 0.1309], ["N", 0.3333, 1.0, 0.1309], ["N", 0.1667, 0.1667, 0.1309], ["N", 0.3333, 0.5, 0.1309], ["N", 0.5, 0.8333, 0.1309], ["N", 0.5, 0.3333, 0.1309], ["N", 0.6667, 0.6667, 0.1309], ["N", 0.8333, 1.0, 0.1309], ["N", 0.6667, 0.1667, 0.1309], ["N", 0.8333, 0.5, 0.1309], ["N", 0.0, 0.8333, 0.1309], ["N", 1.0, 0.3333, 0.1309], ["Ga", 0.1667, 0.6667, 0.1749], ["Ga", 0.3333, 1.0, 0.1749], ["Ga", 0.1667, 0.1667, 0.1749], ["Ga", 0.3333, 0.5, 0.1749], ["Ga", 0.5, 0.8333, 0.1749], ["Ga", 0.5, 0.3333, 0.1749], ["Ga", 0.6667, 0.6667, 0.1749], ["Ga", 0.8333, 1.0, 0.1749], ["Ga", 0.6667, 0.1667, 0.1749], ["Ga", 0.8333, 0.5, 0.1749], ["Ga", 0.0, 0.8333, 0.1749], ["Ga", 1.0, 0.3333, 0.1749], ["N", 0.0, 0.5, 0.1892], ["N", 0.1667, 0.8333, 0.1892], ["N", 0.0, 0.0, 0.1892], ["N", 0.1667, 0.3333, 0.1892], ["N", 0.3333, 0.6667, 0.1892], ["N", 0.3333, 0.1667, 0.1892], ["N", 0.5, 0.5, 0.1892], ["N", 0.6667, 0.8333, 0.1892], ["N", 0.5, 0.0, 0.1892], ["N", 0.6667, 0.3333, 0.1892], ["N", 0.8333, 0.6667, 0.1892], ["N", 0.8333, 0.1667, 0.1892], ["Ga", 0.0, 0.5, 0.2332], ["Ga", 0.1667, 0.8333, 0.2332], ["Ga", 0.0, 0.0, 0.2332], ["Ga", 0.1667, 0.3333, 0.2332], ["Ga", 0.3333, 0.6667, 0.2332], ["Ga", 0.3333, 0.1667, 0.2332], ["Ga", 0.5, 0.5, 0.2332], ["Ga", 0.6667, 0.8333, 0.2332], ["Ga", 0.5, 0.0, 0.2332], ["Ga", 0.6667, 0.3333, 0.2332], ["Ga", 0.8333, 0.6667, 0.2332], ["Ga", 0.8333, 0.1667, 0.2332], ["N", 0.1667, 0.6667, 0.2475], ["N", 0.3333, 1.0, 0.2475], ["N", 0.1667, 0.1667, 0.2475], ["N", 0.3333, 0.5, 0.2475], ["N", 0.5, 0.8333, 0.2475], ["N", 0.5, 0.3333, 0.2475], ["N", 0.6667, 0.6667, 0.2475], ["N", 0.8333, 1.0, 0.2475], ["N", 0.6667, 0.1667, 0.2475], ["N", 0.8333, 0.5, 0.2475], ["N", 0.0, 0.8333, 0.2475], ["N", 1.0, 0.3333, 0.2475], ["H", 0.3333, 1.0, 0.2704], ["H", 0.1667, 0.1667, 0.2704], ["H", 0.3333, 0.5, 0.2704], ["H", 0.5, 0.8333, 0.2704], ["H", 0.6667, 0.6667, 0.2704], ["H", 0.6667, 0.1667, 0.2704], ["H", 0.8333, 0.5, 0.2704], ["H", 0.0, 0.8333, 0.2704], ["H", 1.0, 0.3333, 0.2704], ["Zr", 0.2783, 0.8664, 0.811], ["O", 0.1541, 0.7162, 0.8463], ["O", 0.4912, 0.4893, 0.9574], ["O", 0.3481, 0.6911, 0.6696], ["Zr", 0.0627, 0.3377, 0.8171], ["Zr", 0.1486, 0.5869, 0.7594], ["N", 0.6661, 0.8255, 0.9549], ["O", 0.4279, 0.3268, 0.8481], ["Zr", 0.0347, 0.8087, 0.7609], ["N", 0.3181, 0.1769, 0.6731], ["O", 0.7495, 0.4494, 0.845], ["N", 0.2279, 0.9664, 0.7773], ["O", 0.0727, 0.1955, 0.7805], ["O", 0.7443, 0.6772, 0.7257], ["Sc", 0.7824, 0.7835, 0.8147], ["O", 0.5698, 0.1472, 0.8496], ["O", 0.063, 0.1968, 0.7188], ["O", 0.7372, 0.069, 0.7815], ["O", 0.1951, 0.832, 0.6712], ["Zr", 0.9825, 0.6199, 0.9359], ["O", 0.908, 0.6959, 0.9014], ["O", 0.6549, 0.6834, 0.9024], ["N", 0.201, 0.7653, 0.7288], ["N", 0.2218, 0.4703, 0.7835], ["Zr", 0.101, 0.8442, 0.8777], ["N", 0.8669, 0.2432, 0.8463], ["N", 0.4696, 0.7333, 0.7277], ["Zr", 0.8174, 0.8396, 0.6964], ["O", 0.5956, 0.2836, 0.7291], ["Zr", 0.8989, 0.1326, 0.7513], ["Zr", 0.9418, 0.0812, 0.8731], ["O", 0.2991, 0.9678, 0.8978], ["O", 0.436, 0.7697, 0.844], ["N", 0.2361, 0.9978, 0.8411], ["N", 0.9481, 0.4282, 0.7898], ["N", 0.4743, 0.4971, 0.7872], ["Zr", 0.0306, 0.6876, 0.6958], ["O", 0.6125, 0.2903, 0.7867], ["O", 0.6184, 0.6367, 0.8425], ["O", 0.8518, 0.6762, 0.9577], ["O", 0.9476, 0.5843, 0.7376], ["N", 0.2277, 0.4891, 0.8436], ["Zr", 0.1555, 0.1404, 0.9316], ["Zr", 0.372, 0.8411, 0.7012], ["Sc", 0.3238, 0.8387, 0.9353], ["O", 0.1704, 0.4873, 0.7221], ["O", 0.3311, 0.237, 0.9014], ["Sc", 0.7275, 0.5843, 0.876], ["N", 0.4255, 0.4534, 0.7271], ["O", 0.1545, 0.6986, 0.9047], ["O", 0.1473, 0.298, 0.9592], ["O", 0.0951, 0.7061, 0.7905], ["O", 0.9956, 0.9863, 0.9579], ["O", 0.347, 0.7423, 0.7843], ["Zr", 0.1512, 0.0872, 0.701], ["O", 0.6326, 0.3933, 0.8969], ["Zr", 0.9977, 0.3246, 0.9365], ["Zr", 0.6701, 0.0161, 0.9348], ["Zr", 0.0027, 0.3336, 0.694], ["N", 0.0307, 0.9758, 0.8971], ["Zr", 0.798, 0.404, 0.7594], ["O", 0.012, 0.4886, 0.9624], ["O", 0.348, 0.5339, 0.8967], ["O", 0.0067, 0.5138, 0.6729], ["N", 0.837, 0.1663, 0.957], ["O", 0.6754, 0.8198, 0.6693], ["O", 0.4927, 0.9846, 0.9585], ["O", 0.6369, 0.3158, 0.6718], ["N", 0.0797, 0.2506, 0.9015], ["Zr", 0.4376, 0.1331, 0.7633], ["Zr", 0.5791, 0.6338, 0.7491], ["O", 0.912, 0.7436, 0.844], ["Zr", 0.3501, 0.5412, 0.6962], ["Zr", 0.5433, 0.8916, 0.7636], ["Zr", 0.6162, 0.8064, 0.8724], ["O", 0.6128, 0.7731, 0.7851], ["O", 0.4818, 0.0047, 0.7941], ["Zr", 0.2761, 0.656, 0.8745], ["O", 0.6437, 0.1408, 0.9046], ["N", 0.756, 0.9409, 0.8398], ["Zr", 0.3988, 0.134, 0.8698], ["O", 0.9205, 0.4271, 0.9072], ["O", 0.3162, 0.1802, 0.7328], ["Zr", 0.5693, 0.4148, 0.8136], ["N", 0.7875, 0.5883, 0.7901], ["O", 0.327, 0.1733, 0.958], ["N", 0.7688, 0.9585, 0.9013], ["N", 0.8283, 0.1941, 0.6715], ["Zr", 0.1502, 0.0758, 0.8079], ["O", 0.0286, 0.8834, 0.7186], ["O", 0.6591, 0.3404, 0.9598], ["Zr", 0.4778, 0.3296, 0.6975], ["Zr", 0.3907, 0.6071, 0.81], ["Zr", 0.2617, 0.346, 0.8723], ["Zr", 0.6665, 0.174, 0.6975], ["Zr", 0.8423, 0.8375, 0.9281], ["O", 0.8751, 0.7017, 0.6716], ["Zr", 0.9223, 0.5819, 0.8195], ["O", 0.9904, 0.0007, 0.6704], ["O", 0.5102, 0.0081, 0.6722], ["O", 0.9645, 0.9087, 0.7896], ["Zr", 0.6975, 0.0877, 0.8259], ["O", 0.4621, 0.8043, 0.9031], ["O", 0.1439, 0.7941, 0.9582], ["Sc", 0.5132, 0.3332, 0.9369], ["O", 0.1824, 0.3753, 0.6699], ["O", 0.4834, 0.4905, 0.6703], ["N", 0.1116, 0.1943, 0.8405], ["O", 0.7846, 0.9541, 0.7306], ["Zr", 0.4756, 0.6463, 0.9361], ["N", 0.8474, 0.2712, 0.7303], ["O", 0.5056, 0.0127, 0.732], ["Zr", 0.2934, 0.3475, 0.7632], ["N", 0.3372, 0.6768, 0.957], ["O", 0.3485, 0.2299, 0.7913], ["Zr", 0.7525, 0.3056, 0.8804]]}, "definitions": "The barrier for holes is the channel's valence edge less the insulator's, and that for electrons is the insulator's conduction edge less the channel's. By our own rule, the glass's valence edge passes over one filled level for every 20 anions, which in oxides usually puts it 0.2 to 0.7 eV under the highest, and with nitrogen can put it further. Its conduction edge passes over up to as many empty levels that are spread over fewer than ten atoms.", "run_times": ["r²SCAN and HSE06 on the channel's crystal (4 atoms): 11 s on 16 vCPUs (Intel Xeon).", "melt, quench and vibrations of the glass with PET-MAD, 6 runs (105 atoms): 1,073 to 1,722 s each on 4 vCPUs (AMD EPYC, Intel Xeon).", "r²SCAN relaxation of the glass in the DFT code, 6 runs (105 atoms): 240 to 597 s each on 16 vCPUs (Intel Xeon).", "levels of the glass in the DFT code, once with HSE06 and twice with dielectric-dependent PBE0, 6 runs (105 atoms): 336 to 486 s each on 16 vCPUs (Intel Xeon).", "melt and quench of the insulator on the channel with PET-MAD, 10 runs (284 atoms): 805 to 1,243 s each on 16 vCPUs (AMD EPYC, Intel Xeon).", "r²SCAN relaxation of the stack in the DFT code, 10 runs (374 atoms): 379 to 1,194 s each on 16 vCPUs (Intel Xeon)."]}